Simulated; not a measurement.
{"film": "amorphous In–Sn–Zn oxide (In:Sn:Zn = 3:1:2)", "defect": "one added H", "series": "Added H atoms in amorphous In–Sn–Zn oxide (In:Sn:Zn = 3:1:2), from site to site", "method": "Plane-wave PAW DFT in our DFT code, at the one k-point (¼, ¼, ¼) and at the film's own fixed lattice. r²SCAN found the structures, with the middle of a smooth cutoff at 330 eV in the searches and then at 540 eV. HSE06, DD-PBE0 and HISS are single points at those structures, at 510 eV. DD-PBE0 has 1/ε∞ = 0.251 of exact exchange, by the film's calculated ε∞, and HISS is a double range-separated hybrid. An even number of electrons was relaxed without spin, and then tested for a lower magnetic state in r²SCAN, but in the hybrids only at saddles with a narrow gap. \"HSE06, relaxed\" is no single point, but has each structure converged again in HSE06. At each charge DFT relaxed starting structures about the site, and for a full shell that stayed there a learned potential proposed more. The lowest form at the site was taken, which needn't be the lowest in the cell. Where hops were searched, it then settled, step by step, into any lower minimum that it reaches with its electrons kept, either over less than 0.2 eV or, if that minimum is no hop away, by a way no higher than its lowest hop. Values are for the settled form unless they say otherwise. H was searched throughout one sphere, of radius 3.5 Å about an O, so its forms lie at different places. At +1 it's a hydroxyl. At −1 it was searched as H⁻ on metal, and separately as a hydroxyl beside two electrons that metals trap within 4.2 Å of the H, and a level takes the lower of those in each method unless it says otherwise. That second search mostly began by drawing two metals together as the O between them made way, or by making room for a lone pair on any Sn, Sb or Ge. It had no learned potential, hops or settling, so how fast its form arises is unknown, and charge 0 wasn't started from it. A formation energy has the Fermi level at the conduction edge, counts O from ½O₂ and H from ½H₂ at rest, and has Kumagai and Oba's correction for a charge's images. A level (q/q′) is the Fermi level at which those charges tie. Levels are counted from the same method's conduction edge in the perfect cell, with its atoms at rest, so a negative one is in the gap and a positive one in the band. That edge is at Γ, from a 2×2×2 mesh. Electrons that spread over more than a quarter of the atoms are the band's, and give no value. Atoms' shares and charges, lengths and harmonic wavenumbers are r²SCAN's. A free energy adds the ideal gas and three modes for each atom that comes or goes, and no other change in the film's vibrations or edges. To see whether the glass itself had relaxed, each full shell's form was undone, with any missing O put back in the best of up to 25 holes. A form one hop away wasn't, and may include such a gain. It's the end of one of the lowest few hops, and others may end lower. A metal counts as bonded to O and to H within 2.65 and 2.45 Å for In, 2.6 and 2.35 Å for Sn and 2.5 and 2.25 Å for Zn. A bond to O is broken or made if it passes that by 0.15 Å on both sides. Coordinates are in Å from the O, the vacant site, the H or the middle of two H.", "film's_making": "The film is modelled by 6 cubic and periodic cells of 145 atoms, with no surface and no hydrogen of their own. They're fully oxidised (In at +3, Sn at +4, Zn at +2), so no cation dopes them, and they have no carriers. A learned potential cooled each from a melt, at 30 K/ps from 1,900 to 700 K, at no pressure. Its cations began mixed at random, and cells so small can't show whether they would separate. r²SCAN relaxed the cells to zero pressure, though a cube keeps a shear stress, mostly of 1 to 2 GPa, and aged them: it put a vacancy (neutral, and +2) or a proton at each O, or a hydride beside each metal atom, relaxed, undid that and relaxed again, and kept forms that were over 0.04 eV lower with no O–O or metal–metal bond. A wider search can still find lower ones. A sputtered or ALD film isn't made so, and its structure may differ.", "known_errors": "A random sample of defects was repeated, across some tens of amorphous oxides of In or Sn with various other cations. At the same structures, 34 r²SCAN levels differed in VASP by 0.03 eV, and 70 formation energies by 0.05 (root mean squares; 2 and 4% of the gap). From each method's conduction edge, 136 levels lay on average 0.53 eV higher in r²SCAN than in the RPA with G₀W₀'s edge, and 0.38 higher in HSE06 (20 and 14% of G₀W₀'s gap). DD-PBE0's and HISS's differed from the RPA's by 2 and 4% of it (root mean squares), though their gaps are 19 and 23% wider. None of those was a one-electron level, or that of a hydroxyl's own search. At 16 sites in ten oxides with other cations than In, Ga and Zn, about 50% more starts were added to r²SCAN's search for a hydroxyl at −1. Fourteen kept their energy within 0.05 eV. One came out 0.09 eV higher, and one 0.74 lower, which lowers its level by about a third of r²SCAN's gap. The following tests are of the same methods in amorphous In–Ga–Zn oxides. At 34 sites r²SCAN's search was repeated with twice the effort and another seed. Of their 60 forms, 49 kept their energy within 0.05 eV. Seven came out lower, by up to 0.4 eV (about 30% of r²SCAN's gap), and four higher, by up to 0.75. Forms in five compositions were relaxed again in cells eight times as large, in r²SCAN at the lower cutoff and with no new search. Some bare vacancies then gave their electrons to the band, and fell by 0.4 to 1.5 eV (30% of r²SCAN's gap or more), so the small cell can hold forms that a film wouldn't. They were all three neutral ones whose filled level lay within 0.3 eV of the conduction edge, three of 13 from there to 0.7, and seven of nine at +1 within 0.6, but none of 13 deeper forms. With electrons kept at the defect, 39 levels moved by 0.05 eV (root mean square; 4% of that gap), and 81 formation energies by 0.06, but 20 others, in which more than five atoms move over 0.5 Å, by 0.18 (15%). Those tests were made before the hydroxyl was searched at −1. With about twice the starts its energy stayed within 0.05 eV at 17 of 24 sites, fell at six, by up to 0.3 eV (about 25% of r²SCAN's gap), and rose at one, by 0.4. A site then also starts from the whole cell's other minima, which lowered about one in eight, by a median of 0.3 eV and up to 1.2. Others may be missed by as much. In cells eight times as large, 20 forms with two electrons trapped beside one H were relaxed again too. Five of the nine whose filled level lay over r²SCAN's conduction edge or within 0.3 eV of it gave them to the band, but none of 11 deeper ones. With their electrons kept, their levels moved by 0.05 eV (root mean square; 3% of r²SCAN's gap). With the hydroxyl, 13 r²SCAN levels differed in VASP by 0.02 eV (2% of the gap), and 11 lay on average 0.57 eV over the RPA's, HSE06's 0.36 over, DD-PBE0's 0.04 under and HISS's 0.06 over (19, 12, 1 and 2% of G₀W₀'s gap). The correction for images puts its whole charge at the H, which by a model of two point charges lowers its level by about 0.02 eV.", "lab_check": "Nothing that this method gives for defects in this film has been checked against measurements. Against six measured amorphous oxides with Sn or Mg, HSE06's gaps were on average 31% too narrow, and HISS's and DD-PBE0's 12 and 15% off (root mean squares). What follows is of the same method in oxides of In, Ga and Zn alone. We found no measured thermodynamic level or formation energy of this defect in an amorphous film, so those and their trends with composition are unchecked. r²SCAN and HSE06 make H a shallow donor in crystalline ZnO, In₂O₃ and β-Ga₂O₃, as H or muonium is observed to be, while DD-PBE0 and HISS put its (+1/−1) level 0.3 eV under β-Ga₂O₃'s conduction edge. In dense amorphous InGaZnO₄ each method makes the lowest H⁺ stabler than the lowest H⁻ up to the conduction edge, in all eight cells, and in HSE06 no neutral atom was stable at any of 58 sites, as measured carriers and muons imply. A hydroxyl beside two trapped electrons, which was searched after that check, is stabler than the cell's lowest H⁺ at the edge in one of them in DD-PBE0 and HISS, and in none in r²SCAN or HSE06. With no bar set, H⁻'s filled level there (at the 50 or so sites where it stood out from the valence band) was on average 27% shallower in HSE06 than a measured state that grows with H but may be OH's, and 3 to 6% deeper in HISS and DD-PBE0. Five of hydrogen's harmonic wavenumbers in crystalline ZnO and In₂O₃ were 5.3% from measured ones in r²SCAN (root mean square, with the stretches' anharmonicity taken out), which just misses our bar of 5%. HSE06's gap of amorphous InGaZnO₄ is 21% under measured ones, and DD-PBE0's and HISS's are 8 to 9% over.", "cell": {"atoms": "In30 Sn10 Zn20 O85", "side_Å": 12.25, "film's_density_g/cm³": 6.55}, "site": "cell 4, site 110, an O that was chosen at random, apart from its cell's others", "cell's_gap_eV": {"r²SCAN": 1.01, "HSE06": 2.08, "DD-PBE0": 2.78, "HISS": 2.96, "HSE06, relaxed": 2.17}, "calculated_static_permittivity_in_the_correction": 14.7, "charges": [{"charge": "+1", "starting_structures": "52, of which 13 went to another place or bonding", "hydrogen_is": "a hydroxyl", "hydrogen": [{"nearest_O_Å": 0.978, "next_O_Å": 2.22, "between_those_O_Å": 3.15, "nearest_O's_metals": "Zn at 2.10 Å (5 O), In at 2.23 Å (6 O), Sn at 2.28 Å (6 O)", "Bader_charge_e": 0.61}], "from_the_chosen_site_Å": 3.27, "film's_change": {"furthest_move": "Zn by 1.92 Å", "move_over_0.5_Å": "1 Zn", "bonds_broken": "2 Zn–O", "bonds_made": "2 Zn–O"}, "atoms_within_3.5_Å_xyz": "H 0.00 0.00 0.00; O 0.52 0.33 -0.76; O -0.99 0.09 1.99; O -1.40 1.93 -0.07; O 1.34 -2.12 0.36; Zn 1.66 -1.29 -1.42; In 1.59 2.11 0.06; O -1.55 -2.16 0.18; Sn -0.87 1.63 -2.03; Zn -0.82 -1.81 2.13; In -1.88 -1.85 -1.94; O 0.09 -2.58 -2.03; O 2.86 0.55 1.58; Zn -0.08 1.36 3.05; O -2.32 0.13 -2.47; O 0.99 2.50 -2.13; Sn -2.71 1.14 1.85", "H's_wavenumbers_cm⁻¹": [3538, 964, 858], "formation_energy_eV": {"r²SCAN": -1.08, "HSE06": -0.98, "DD-PBE0": -0.67, "HISS": -0.66, "HSE06, relaxed": -0.95}, "of_which_the_images'_correction_in_r²SCAN_eV": 0.08, "to_add_for_a_free_energy_eV": {"for its H, against 0.05 bar of H₂": {"100 °C": 0.45, "250 °C": 0.57}}}, {"charge": "0", "searched_without": "any start from the hydroxyl beside trapped electrons, which with one electron may be a form too, and the lowest", "starting_structures": "2, of which 2 gave electrons to the conduction band", "no_form": "r²SCAN found none here, and the hybrids weren't tried."}, {"charge": "−1", "searched_as": "H⁻ on metal", "starting_structures": "45, of which 4 went to another place or bonding and 15 gave electrons to the conduction band", "hydrogen_is": "H on metal", "hydrogen": [{"nearest_O_Å": 2.529, "its_metals": "In at 1.78 Å (4 O), In at 2.30 Å (4 O)", "Bader_charge_e": -0.42}], "from_the_chosen_site_Å": 2.57, "film's_change": {"furthest_move": "O by 1.41 Å", "move_over_0.5_Å": "1 O", "bonds_broken": "1 In–O", "bonds_made": "1 In–O"}, "atoms_within_3.5_Å_xyz": "H 0.00 0.00 0.00; In 1.23 -0.41 -1.22; In -0.90 -0.06 2.11; O -0.29 1.92 1.62; O -1.59 -1.66 1.06; Zn -1.50 2.26 0.16; O 2.54 -1.03 0.46; O -2.47 1.04 -0.92; O 1.60 1.71 -1.65; O -0.09 -0.99 -2.73; Zn -1.59 0.36 -2.42; In 1.39 2.85 0.18; O 0.91 -0.48 3.09; Zn 2.55 0.00 2.10", "H's_wavenumbers_cm⁻¹": [1596, 592, 572], "highest_filled_Kohn–Sham_level_with_over_8%_on_H,_where_near_or_over_the_valence_edge_eV": {"r²SCAN": -0.89, "HSE06": -1.78, "DD-PBE0": -2.47, "HISS": -2.61, "HSE06, relaxed": -1.84}, "formation_energy_eV": {"r²SCAN": 1.34, "HSE06": 1.14, "DD-PBE0": 0.82, "HISS": 0.62, "HSE06, relaxed": 1.11}, "of_which_the_images'_correction_in_r²SCAN_eV": 0.08, "to_add_for_a_free_energy_eV": {"for its H, against 0.05 bar of H₂": {"100 °C": 0.28, "250 °C": 0.4}}}, {"charge": "−1", "searched_as": "a hydroxyl beside two trapped electrons", "starting_structures": "102, of which 74 gave electrons to the conduction band, 7 went to another place or bonding and 7 trapped their charge elsewhere in the film", "hydrogen_is": "a hydroxyl", "hydrogen": [{"nearest_O_Å": 1.042, "next_O_Å": 1.49, "between_those_O_Å": 2.53, "nearest_O's_metals": "Zn at 2.09 Å (4 O), Zn at 2.09 Å (5 O), In at 2.10 Å (6 O)", "Bader_charge_e": 0.62}], "trapped_electrons": {"of_the_highest_filled_level": "Sn with 4 O has 28% (and gains 0.99 e)"}, "from_the_chosen_site_Å": 1.24, "film's_change": {"furthest_move": "O by 1.10 Å", "move_over_0.5_Å": "7 O, 1 Sn, 4 In and 1 Zn", "bonds_broken": "3 In–O, 2 Sn–O and 1 Zn–O", "bonds_made": "4 In–O"}, "atoms_within_3.5_Å_xyz": "H 0.00 0.00 0.00; O -0.74 0.05 -0.73; O 0.92 0.01 1.17; In -0.72 2.14 -0.88; Zn -2.30 -1.03 0.13; O -0.86 -2.40 -0.14; Zn -0.40 -1.58 -2.01; In 0.34 -2.07 1.53; O 1.57 1.76 -1.28; O -0.77 2.60 1.26; In 2.86 0.93 0.29; In 0.69 1.57 2.62; O 2.21 -2.47 0.23; Zn -2.09 1.43 2.18; O 1.49 -1.28 -2.75; O -3.10 -0.07 1.51", "H's_wavenumbers_cm⁻¹": [2275, 1370, 1110], "trapped_electrons'_Kohn–Sham_level_eV": {"r²SCAN": -0.13, "HSE06": -0.69, "DD-PBE0": -1.35, "HISS": -1.23}, "formation_energy_eV": {"r²SCAN": 1.16, "HSE06": 0.83, "DD-PBE0": 0.53, "HISS": 0.44}, "of_which_the_images'_correction_in_r²SCAN_eV": 0.04, "relaxed_at_+1,_in_r²SCAN_at_the_lower_cutoff": {"over_the_form_given_at_+1_eV": 0.31, "film's_furthest_atom_from_its_first_place_Å": 0.8}}], "level_(+1/−1)_from_the_conduction_edge_eV": {"r²SCAN": 1.12, "HSE06": 0.91, "DD-PBE0": 0.6, "HISS": 0.55}, "that_level_with_each_form_at_−1_eV": {"searched as H⁻ on metal": {"r²SCAN": 1.21, "HSE06": 1.06, "DD-PBE0": 0.75, "HISS": 0.64, "HSE06, relaxed": 1.03}, "searched as a hydroxyl beside two trapped electrons": {"r²SCAN": 1.12, "HSE06": 0.91, "DD-PBE0": 0.6, "HISS": 0.55}}, "stable_charge_at_the_conduction_edge,_before_any_hop": {"r²SCAN": "+1", "HSE06": "+1", "DD-PBE0": "+1", "HISS": "+1"}, "those_methods_agree_on_it": true, "notes": ["At charge +1, the film doesn't go back once the defect is undone, but in r²SCAN stays 0.36 eV over where it began.", "In the first form at −1, the film doesn't go back once the defect is undone, but in r²SCAN stays 0.47 eV over where it began.", "In the second form at −1, in r²SCAN, the highest filled level lies over the conduction edge or within 0.3 eV of it, so in a larger cell the band may take its electrons.", "In the second form at −1, relaxing in HSE06 led to another structure, with a move of 0.6 Å, so that has no value.", "In the second form at −1, a start whose charge was trapped further off, and so doesn't count as this defect's, lay 0.3 eV lower in the search.", "In the second form at −1, the film doesn't go back once the defect is undone, but in r²SCAN stays 0.09 eV over where it began."], "note_on_the_runs": "A run of rough relaxations has up to four, with the time of all and the steps of the longest.", "run_times": ["rough r²SCAN relaxations of a search, in our DFT code, 60 runs (145 to 146 atoms): 50 to 1,473 s each on 4 vCPUs (AMD EPYC, Intel Xeon).", "relaxations with a learned potential, and not DFT, 2 runs (146 atoms): 5 to 8 s each on one shared H100.", "r²SCAN relaxation and single point, in our DFT code, 7 runs (145 to 146 atoms): 116 to 400 s each on 8 vCPUs (AMD EPYC, Intel Xeon).", "single points in HSE06, DD-PBE0, HISS, with the search for lower states, in our DFT code, 4 runs (145 to 146 atoms): 35 to 57 s each on one H100.", "HSE06 relaxation and single point, in our DFT code, 4 runs (145 to 146 atoms): 19 to 25 s each on one H100.", "r²SCAN force constants by finite differences, in our DFT code, 3 runs (146 atoms): 183 to 592 s each on 8 vCPUs (AMD EPYC, Intel Xeon).", "the molecule H₂ in each method, in our DFT code (2 atoms): 128 s on 8 vCPUs (AMD EPYC).", "single points in r²SCAN, HSE06, DD-PBE0, HISS, with the search for lower states, in our DFT code (145 atoms): 108 s on one H100.", "single points in HSE06, with the search for lower states, in our DFT code (145 atoms): 38 s on one H100."]}